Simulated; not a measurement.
{"series": "A free film of ZrO2 with faces that come from the fluorite cube's {100}, 6 layers of cations thick, at its crystal's own lattice, with 2 × (HCl taken up) on each face of the cell", "what_changes": "the phase and its face", "about": "These values are gathered from the members' own records, and the series may have further members that aren't given here. A pair of members is compared in the methods that have both. The methods disagree on it if two put it in opposite orders, each by more than any stated margin, and it's otherwise too close to tell if one is within that margin. Signs are counted likewise. A percentage is null where the mean size is within the margin. Agreement between methods doesn't show that they're right.", "quantities": [{"quantity": "the mean surface energy of its two faces, against free HCl at 0 K, in J/m²", "methods_and_checks": ["Single points, in VASP unless another code is named, on r²SCAN+rVV10 structures that the learned potential PET-MAD searched, at 0 K with static nuclei. One-shot HSE06 is HSE06's energy and levels on r²SCAN+rVV10's orbitals, without self-consistency. It hasn't been checked against measurements. A search with twice the effort, from another seed, found a lower form, by over 0.02 J/m², in 3 of 34 films with an ending or moved ions that keep their phase. The largest gain was 0.09 J/m², or 8% of their mean surface energy. The records give the forms so found, but a film with no such start may have missed as much."], "members": [{"member": "antipolar orthorhombic (Pbca), (100)", "note": "The bare film that its change counts from is only metastable, 0.33 J/m² over one that has left the phase, in r²SCAN+rVV10.", "r²SCAN+rVV10": -0.285, "r²SCAN": -0.261, "PBEsol": -0.286, "LDA": -0.548, "one-shot HSE06": -0.172, "HSE06": -0.177}, {"member": "monoclinic (P2₁/c), (001)", "r²SCAN+rVV10": -0.155, "r²SCAN": -0.143, "PBEsol": -0.17, "LDA": -0.423, "one-shot HSE06": -0.085, "HSE06": -0.089}, {"member": "monoclinic (P2₁/c), (010)", "r²SCAN+rVV10": -0.166, "r²SCAN": -0.136, "PBEsol": -0.198, "LDA": -0.474, "one-shot HSE06": -0.058, "HSE06": -0.062}, {"member": "monoclinic (P2₁/c), (100)", "r²SCAN+rVV10": -0.238, "r²SCAN": -0.204, "PBEsol": -0.213, "LDA": -0.457, "one-shot HSE06": -0.105, "HSE06": -0.109}, {"member": "polar orthorhombic (Pca2₁), (001)", "note": "It has left its phase, as it was cut, and its middle fits the polar orthorhombic (Pca2₁) crystal."}, {"member": "polar orthorhombic (Pca2₁), (010)", "note": "The bare film that its change counts from is only metastable, 0.37 J/m² over one that has left the phase, in r²SCAN+rVV10.", "r²SCAN+rVV10": -0.318, "r²SCAN": -0.285, "PBEsol": -0.311, "LDA": -0.575, "one-shot HSE06": -0.189, "HSE06": -0.193}, {"member": "polar orthorhombic (Pca2₁), (100)", "note": "The bare film that its change counts from is only metastable, 0.03 J/m² over one that has left the phase, in r²SCAN+rVV10.", "r²SCAN+rVV10": -0.094, "r²SCAN": -0.07, "PBEsol": -0.122, "LDA": -0.419, "one-shot HSE06": -0.009, "HSE06": -0.013}, {"member": "tetragonal (P4₂/nmc), (001)", "note": "A film that we count as having left this phase is 0.02 J/m² lower in r²SCAN+rVV10. The bare film that its change counts from is only metastable, 0.03 J/m² over one that has left the phase, in r²SCAN+rVV10.", "r²SCAN+rVV10": -0.188, "r²SCAN": -0.16, "PBEsol": -0.2, "LDA": -0.488, "one-shot HSE06": -0.084, "HSE06": -0.088}, {"member": "tetragonal (P4₂/nmc), (110)", "note": "A film that we count as having left this phase is 0.28 J/m² lower in r²SCAN+rVV10. Any faces with which it leaves its phase are passed over, so its faces needn't be those that it has at other thicknesses. The bare film that its change counts from is only metastable, 0.54 J/m² over one that has left the phase, in r²SCAN+rVV10.", "r²SCAN+rVV10": -0.012, "r²SCAN": 0.006, "PBEsol": -0.023, "LDA": -0.264, "one-shot HSE06": 0.098, "HSE06": 0.093}], "agreement": {"margin": 0.02, "all methods": {"on_each_member's_sign": {"agree": 6, "disagree": 1, "too_close_to_tell": 1}, "on_each_pair's_order": {"agree": 20, "disagree": 2, "too_close_to_tell": 6}}, "r²SCAN against r²SCAN+rVV10": {"on_each_member's_sign": {"agree": 7, "disagree": 0, "too_close_to_tell": 1}, "on_each_pair's_order": {"agree": 26, "disagree": 0, "too_close_to_tell": 2}, "mean_difference": 0.0254, "mean_absolute_difference_as_percent_of_the_mean_size": 13.9, "mean_absolute_difference_in_changes_between_members_as_percent_of_their_mean_size": 7.5}, "PBEsol against r²SCAN+rVV10": {"on_each_member's_sign": {"agree": 7, "disagree": 0, "too_close_to_tell": 1}, "on_each_pair's_order": {"agree": 24, "disagree": 0, "too_close_to_tell": 4}, "mean_difference": -0.00838, "mean_absolute_difference_as_percent_of_the_mean_size": 9.0, "mean_absolute_difference_in_changes_between_members_as_percent_of_their_mean_size": 18.3}, "LDA against r²SCAN+rVV10": {"on_each_member's_sign": {"agree": 7, "disagree": 0, "too_close_to_tell": 1}, "on_each_pair's_order": {"agree": 23, "disagree": 1, "too_close_to_tell": 4}, "mean_difference": -0.274, "mean_absolute_difference_as_percent_of_the_mean_size": 150.5, "mean_absolute_difference_in_changes_between_members_as_percent_of_their_mean_size": 34.3}, "one-shot HSE06 against r²SCAN+rVV10": {"on_each_member's_sign": {"agree": 6, "disagree": 0, "too_close_to_tell": 2}, "on_each_pair's_order": {"agree": 24, "disagree": 0, "too_close_to_tell": 4}, "mean_difference": 0.106, "mean_absolute_difference_as_percent_of_the_mean_size": 58.5, "mean_absolute_difference_in_changes_between_members_as_percent_of_their_mean_size": 20.5}, "HSE06 against r²SCAN+rVV10": {"on_each_member's_sign": {"agree": 6, "disagree": 0, "too_close_to_tell": 2}, "on_each_pair's_order": {"agree": 24, "disagree": 0, "too_close_to_tell": 4}, "mean_difference": 0.102, "mean_absolute_difference_as_percent_of_the_mean_size": 56.2, "mean_absolute_difference_in_changes_between_members_as_percent_of_their_mean_size": 20.4}}}, {"quantity": "the film's energy over the compound's usual crystal, against free HCl at 0 K, in meV per cation", "methods_and_checks": ["Single points, in VASP unless another code is named, on r²SCAN+rVV10 structures that the learned potential PET-MAD searched, at 0 K with static nuclei. One-shot HSE06 is HSE06's energy and levels on r²SCAN+rVV10's orbitals, without self-consistency. It hasn't been checked against measurements. A search with twice the effort, from another seed, found a lower form, by over 0.02 J/m², in 3 of 34 films with an ending or moved ions that keep their phase. The largest gain was 0.09 J/m², or 8% of their mean surface energy. The records give the forms so found, but a film with no such start may have missed as much."], "members": [{"member": "antipolar orthorhombic (Pbca), (100)", "note": "The bare film that its change counts from is only metastable, 0.33 J/m² over one that has left the phase, in r²SCAN+rVV10.", "r²SCAN+rVV10": -58.4, "r²SCAN": -32.8, "PBEsol": -38.7, "LDA": -126.2, "one-shot HSE06": 6.6, "HSE06": 5.9}, {"member": "monoclinic (P2₁/c), (001)", "r²SCAN+rVV10": -43.2, "r²SCAN": -40.0, "PBEsol": -47.5, "LDA": -118.2, "one-shot HSE06": -23.8, "HSE06": -25.0}, {"member": "monoclinic (P2₁/c), (010)", "r²SCAN+rVV10": -46.3, "r²SCAN": -38.0, "PBEsol": -55.3, "LDA": -132.1, "one-shot HSE06": -16.2, "HSE06": -17.3}, {"member": "monoclinic (P2₁/c), (100)", "r²SCAN+rVV10": -68.4, "r²SCAN": -58.8, "PBEsol": -61.4, "LDA": -131.5, "one-shot HSE06": -30.3, "HSE06": -31.4}, {"member": "polar orthorhombic (Pca2₁), (001)", "note": "It has left its phase, as it was cut, and its middle fits the polar orthorhombic (Pca2₁) crystal.", "r²SCAN+rVV10": -28.7, "r²SCAN": -4.2, "PBEsol": -10.6, "LDA": -96.3, "one-shot HSE06": 35.5, "HSE06": 34.5}, {"member": "polar orthorhombic (Pca2₁), (010)", "note": "The bare film that its change counts from is only metastable, 0.37 J/m² over one that has left the phase, in r²SCAN+rVV10.", "r²SCAN+rVV10": -53.9, "r²SCAN": -29.6, "PBEsol": -34.6, "LDA": -120.3, "one-shot HSE06": 9.8, "HSE06": 8.8}, {"member": "polar orthorhombic (Pca2₁), (100)", "note": "The bare film that its change counts from is only metastable, 0.03 J/m² over one that has left the phase, in r²SCAN+rVV10.", "r²SCAN+rVV10": 9.5, "r²SCAN": 31.2, "PBEsol": 19.5, "LDA": -72.2, "one-shot HSE06": 59.9, "HSE06": 59.2}, {"member": "tetragonal (P4₂/nmc), (001)", "note": "A film that we count as having left this phase is 0.02 J/m² lower in r²SCAN+rVV10. The bare film that its change counts from is only metastable, 0.03 J/m² over one that has left the phase, in r²SCAN+rVV10.", "r²SCAN+rVV10": 10.2, "r²SCAN": 36.6, "PBEsol": 24.9, "LDA": -76.5, "one-shot HSE06": 74.2, "HSE06": 71.7}, {"member": "tetragonal (P4₂/nmc), (110)", "note": "A film that we count as having left this phase is 0.28 J/m² lower in r²SCAN+rVV10. Any faces with which it leaves its phase are passed over, so its faces needn't be those that it has at other thicknesses. The bare film that its change counts from is only metastable, 0.54 J/m² over one that has left the phase, in r²SCAN+rVV10.", "r²SCAN+rVV10": 57.6, "r²SCAN": 81.4, "PBEsol": 72.4, "LDA": -17.8, "one-shot HSE06": 123.6, "HSE06": 120.8}], "agreement": {"margin": 3.0, "all methods": {"on_each_member's_sign": {"agree": 3, "disagree": 6}, "on_each_pair's_order": {"agree": 28, "disagree": 6, "too_close_to_tell": 2}}, "r²SCAN against r²SCAN+rVV10": {"on_each_member's_sign": {"agree": 9, "disagree": 0}, "on_each_pair's_order": {"agree": 30, "disagree": 4, "too_close_to_tell": 2}, "mean_difference": 18.6, "mean_absolute_difference_as_percent_of_the_mean_size": 44.5, "mean_absolute_difference_in_changes_between_members_as_percent_of_their_mean_size": 20.7}, "PBEsol against r²SCAN+rVV10": {"on_each_member's_sign": {"agree": 9, "disagree": 0}, "on_each_pair's_order": {"agree": 31, "disagree": 4, "too_close_to_tell": 1}, "mean_difference": 10.0, "mean_absolute_difference_as_percent_of_the_mean_size": 31.1, "mean_absolute_difference_in_changes_between_members_as_percent_of_their_mean_size": 24.9}, "LDA against r²SCAN+rVV10": {"on_each_member's_sign": {"agree": 6, "disagree": 3}, "on_each_pair's_order": {"agree": 31, "disagree": 2, "too_close_to_tell": 3}, "mean_difference": -74.4, "mean_absolute_difference_as_percent_of_the_mean_size": 178.0, "mean_absolute_difference_in_changes_between_members_as_percent_of_their_mean_size": 22.1}, "one-shot HSE06 against r²SCAN+rVV10": {"on_each_member's_sign": {"agree": 6, "disagree": 3}, "on_each_pair's_order": {"agree": 30, "disagree": 5, "too_close_to_tell": 1}, "mean_difference": 51.2, "mean_absolute_difference_as_percent_of_the_mean_size": 122.5, "mean_absolute_difference_in_changes_between_members_as_percent_of_their_mean_size": 41.8}, "HSE06 against r²SCAN+rVV10": {"on_each_member's_sign": {"agree": 6, "disagree": 3}, "on_each_pair's_order": {"agree": 29, "disagree": 5, "too_close_to_tell": 2}, "mean_difference": 49.9, "mean_absolute_difference_as_percent_of_the_mean_size": 119.3, "mean_absolute_difference_in_changes_between_members_as_percent_of_their_mean_size": 41.3}}}, {"quantity": "the film's gap, in eV", "methods_and_checks": ["Single points, in VASP unless another code is named, on r²SCAN+rVV10 structures that the learned potential PET-MAD searched, at 0 K with static nuclei. One-shot HSE06 is HSE06's energy and levels on r²SCAN+rVV10's orbitals, without self-consistency. The crystals' ionisation energies in HSE06, one-shot or self-consistent, against 9 from photoemission on oxides and GaN: 7% off on average (our mark is 10%), and 3 are too large in size; the changes between them are 71% off (mark 50%), and 24 of 27 go the right way. This missed our marks. A search with twice the effort, from another seed, found a lower form, by over 0.02 J/m², in 3 of 34 films with an ending or moved ions that keep their phase. The largest gain was 0.09 J/m², or 8% of their mean surface energy. The records give the forms so found, but a film with no such start may have missed as much. With hydrogen on the faces, the levels depend on which of several nearly tied arrangements is lowest. In 33 of our first 94 watered films with several forms, those within 0.1 eV of each other differed by over 0.5 eV in the vacuum's step, and by up to 1.9 eV, or 30% of an ionisation energy. One-shot gaps are wider than self-consistent ones by 10% in TiO2, 32% in CeO2, and within 5% of them in our other compounds that had both."], "members": [{"member": "antipolar orthorhombic (Pbca), (100)", "note": "The bare film that its change counts from is only metastable, 0.33 J/m² over one that has left the phase, in r²SCAN+rVV10.", "r²SCAN+rVV10": 3.67, "one-shot HSE06": 4.76, "HSE06": 4.6}, {"member": "monoclinic (P2₁/c), (001)", "r²SCAN+rVV10": 3.44, "one-shot HSE06": 4.54, "HSE06": 4.39}, {"member": "monoclinic (P2₁/c), (010)", "r²SCAN+rVV10": 3.56, "one-shot HSE06": 4.64, "HSE06": 4.51}, {"member": "monoclinic (P2₁/c), (100)", "r²SCAN+rVV10": 3.64, "one-shot HSE06": 4.72, "HSE06": 4.56}, {"member": "polar orthorhombic (Pca2₁), (001)", "note": "It has left its phase, as it was cut, and its middle fits the polar orthorhombic (Pca2₁) crystal.", "r²SCAN+rVV10": 3.79, "one-shot HSE06": 4.89, "HSE06": 4.72}, {"member": "polar orthorhombic (Pca2₁), (010)", "note": "The bare film that its change counts from is only metastable, 0.37 J/m² over one that has left the phase, in r²SCAN+rVV10.", "r²SCAN+rVV10": 3.76, "one-shot HSE06": 4.86, "HSE06": 4.68}, {"member": "polar orthorhombic (Pca2₁), (100)", "note": "The bare film that its change counts from is only metastable, 0.03 J/m² over one that has left the phase, in r²SCAN+rVV10.", "r²SCAN+rVV10": 3.57, "one-shot HSE06": 4.69, "HSE06": 4.55}, {"member": "tetragonal (P4₂/nmc), (001)", "note": "A film that we count as having left this phase is 0.02 J/m² lower in r²SCAN+rVV10. The bare film that its change counts from is only metastable, 0.03 J/m² over one that has left the phase, in r²SCAN+rVV10.", "r²SCAN+rVV10": 3.58, "one-shot HSE06": 4.73, "HSE06": 4.55}, {"member": "tetragonal (P4₂/nmc), (110)", "note": "A film that we count as having left this phase is 0.28 J/m² lower in r²SCAN+rVV10. Any faces with which it leaves its phase are passed over, so its faces needn't be those that it has at other thicknesses. The bare film that its change counts from is only metastable, 0.54 J/m² over one that has left the phase, in r²SCAN+rVV10.", "r²SCAN+rVV10": 3.82, "one-shot HSE06": 4.97, "HSE06": 4.8}], "agreement": {"margin": 0.05, "all methods": {"on_each_member's_sign": {"agree": 9, "disagree": 0}, "on_each_pair's_order": {"agree": 25, "disagree": 0, "too_close_to_tell": 11}}, "one-shot HSE06 against r²SCAN+rVV10": {"on_each_member's_sign": {"agree": 9, "disagree": 0}, "on_each_pair's_order": {"agree": 27, "disagree": 0, "too_close_to_tell": 9}, "mean_difference": 1.11, "mean_absolute_difference_as_percent_of_the_mean_size": 30.4, "mean_absolute_difference_in_changes_between_members_as_percent_of_their_mean_size": 20.5}, "HSE06 against r²SCAN+rVV10": {"on_each_member's_sign": {"agree": 9, "disagree": 0}, "on_each_pair's_order": {"agree": 25, "disagree": 0, "too_close_to_tell": 11}, "mean_difference": 0.948, "mean_absolute_difference_as_percent_of_the_mean_size": 26.0, "mean_absolute_difference_in_changes_between_members_as_percent_of_their_mean_size": 19.4}}}, {"quantity": "the crystal's ionisation energy through the film's faces, as their mean, in eV", "methods_and_checks": ["Single points, in VASP unless another code is named, on r²SCAN+rVV10 structures that the learned potential PET-MAD searched, at 0 K with static nuclei. One-shot HSE06 is HSE06's energy and levels on r²SCAN+rVV10's orbitals, without self-consistency. The crystals' ionisation energies in HSE06, one-shot or self-consistent, against 9 from photoemission on oxides and GaN: 7% off on average (our mark is 10%), and 3 are too large in size; the changes between them are 71% off (mark 50%), and 24 of 27 go the right way. This missed our marks. A search with twice the effort, from another seed, found a lower form, by over 0.02 J/m², in 3 of 34 films with an ending or moved ions that keep their phase. The largest gain was 0.09 J/m², or 8% of their mean surface energy. The records give the forms so found, but a film with no such start may have missed as much. With hydrogen on the faces, the levels depend on which of several nearly tied arrangements is lowest. In 33 of our first 94 watered films with several forms, those within 0.1 eV of each other differed by over 0.5 eV in the vacuum's step, and by up to 1.9 eV, or 30% of an ionisation energy. One-shot gaps are wider than self-consistent ones by 10% in TiO2, 32% in CeO2, and within 5% of them in our other compounds that had both."], "members": [{"member": "antipolar orthorhombic (Pbca), (100)", "note": "The bare film that its change counts from is only metastable, 0.33 J/m² over one that has left the phase, in r²SCAN+rVV10.", "r²SCAN+rVV10": 8.86, "one-shot HSE06": 9.61, "HSE06": 9.65}, {"member": "monoclinic (P2₁/c), (001)", "r²SCAN+rVV10": 8.99, "one-shot HSE06": 9.73, "HSE06": 9.74}, {"member": "monoclinic (P2₁/c), (010)", "r²SCAN+rVV10": 8.53, "one-shot HSE06": 9.26, "HSE06": 9.26}, {"member": "monoclinic (P2₁/c), (100)", "r²SCAN+rVV10": 8.64, "one-shot HSE06": 9.38, "HSE06": 9.41}, {"member": "polar orthorhombic (Pca2₁), (001)", "note": "It has left its phase, as it was cut, and its middle fits the polar orthorhombic (Pca2₁) crystal."}, {"member": "polar orthorhombic (Pca2₁), (010)", "note": "The bare film that its change counts from is only metastable, 0.37 J/m² over one that has left the phase, in r²SCAN+rVV10.", "r²SCAN+rVV10": 8.73, "one-shot HSE06": 9.48, "HSE06": 9.53}, {"member": "polar orthorhombic (Pca2₁), (100)", "note": "The bare film that its change counts from is only metastable, 0.03 J/m² over one that has left the phase, in r²SCAN+rVV10.", "r²SCAN+rVV10": 8.83, "one-shot HSE06": 9.58, "HSE06": 9.6}, {"member": "tetragonal (P4₂/nmc), (001)", "note": "A film that we count as having left this phase is 0.02 J/m² lower in r²SCAN+rVV10. The bare film that its change counts from is only metastable, 0.03 J/m² over one that has left the phase, in r²SCAN+rVV10.", "r²SCAN+rVV10": 9.22, "one-shot HSE06": 9.95, "HSE06": 9.99}, {"member": "tetragonal (P4₂/nmc), (110)", "note": "A film that we count as having left this phase is 0.28 J/m² lower in r²SCAN+rVV10. Any faces with which it leaves its phase are passed over, so its faces needn't be those that it has at other thicknesses. The bare film that its change counts from is only metastable, 0.54 J/m² over one that has left the phase, in r²SCAN+rVV10.", "r²SCAN+rVV10": 8.97, "one-shot HSE06": 9.69, "HSE06": 9.74}], "agreement": {"margin": 0.05, "all methods": {"on_each_member's_sign": {"agree": 8, "disagree": 0}, "on_each_pair's_order": {"agree": 26, "disagree": 0, "too_close_to_tell": 2}}, "one-shot HSE06 against r²SCAN+rVV10": {"on_each_member's_sign": {"agree": 8, "disagree": 0}, "on_each_pair's_order": {"agree": 26, "disagree": 0, "too_close_to_tell": 2}, "mean_difference": 0.739, "mean_absolute_difference_as_percent_of_the_mean_size": 8.4, "mean_absolute_difference_in_changes_between_members_as_percent_of_their_mean_size": 5.0}, "HSE06 against r²SCAN+rVV10": {"on_each_member's_sign": {"agree": 8, "disagree": 0}, "on_each_pair's_order": {"agree": 26, "disagree": 0, "too_close_to_tell": 2}, "mean_difference": 0.769, "mean_absolute_difference_as_percent_of_the_mean_size": 8.7, "mean_absolute_difference_in_changes_between_members_as_percent_of_their_mean_size": 9.4}}}, {"quantity": "the energy of the change from the bare film, against free HCl at 0 K, in eV for each (HCl taken up)", "methods_and_checks": ["Single points, in VASP unless another code is named, on r²SCAN+rVV10 structures that the learned potential PET-MAD searched, at 0 K with static nuclei. One-shot HSE06 is HSE06's energy and levels on r²SCAN+rVV10's orbitals, without self-consistency. It hasn't been checked against measurements. A search with twice the effort, from another seed, found a lower form, by over 0.02 J/m², in 3 of 34 films with an ending or moved ions that keep their phase. The largest gain was 0.09 J/m², or 8% of their mean surface energy. The records give the forms so found, but a film with no such start may have missed as much."], "members": [{"member": "antipolar orthorhombic (Pbca), (100)", "note": "The bare film that its change counts from is only metastable, 0.33 J/m² over one that has left the phase, in r²SCAN+rVV10.", "r²SCAN+rVV10": -2.007, "r²SCAN": -1.786, "PBEsol": -1.68, "LDA": -2.086, "one-shot HSE06": -1.609, "HSE06": -1.611}, {"member": "monoclinic (P2₁/c), (001)", "r²SCAN+rVV10": -1.659, "r²SCAN": -1.443, "PBEsol": -1.438, "LDA": -1.896, "one-shot HSE06": -1.308, "HSE06": -1.312}, {"member": "monoclinic (P2₁/c), (010)", "r²SCAN+rVV10": -1.478, "r²SCAN": -1.274, "PBEsol": -1.279, "LDA": -1.718, "one-shot HSE06": -1.132, "HSE06": -1.136}, {"member": "monoclinic (P2₁/c), (100)", "r²SCAN+rVV10": -1.891, "r²SCAN": -1.672, "PBEsol": -1.564, "LDA": -1.966, "one-shot HSE06": -1.496, "HSE06": -1.498}, {"member": "polar orthorhombic (Pca2₁), (010)", "note": "The bare film that its change counts from is only metastable, 0.37 J/m² over one that has left the phase, in r²SCAN+rVV10.", "r²SCAN+rVV10": -2.017, "r²SCAN": -1.797, "PBEsol": -1.691, "LDA": -2.096, "one-shot HSE06": -1.621, "HSE06": -1.622}, {"member": "polar orthorhombic (Pca2₁), (100)", "note": "The bare film that its change counts from is only metastable, 0.03 J/m² over one that has left the phase, in r²SCAN+rVV10.", "r²SCAN+rVV10": -1.494, "r²SCAN": -1.265, "PBEsol": -1.268, "LDA": -1.732, "one-shot HSE06": -1.11, "HSE06": -1.114}, {"member": "tetragonal (P4₂/nmc), (001)", "note": "A film that we count as having left this phase is 0.02 J/m² lower in r²SCAN+rVV10. The bare film that its change counts from is only metastable, 0.03 J/m² over one that has left the phase, in r²SCAN+rVV10.", "r²SCAN+rVV10": -1.482, "r²SCAN": -1.246, "PBEsol": -1.253, "LDA": -1.736, "one-shot HSE06": -1.091, "HSE06": -1.098}, {"member": "tetragonal (P4₂/nmc), (110)", "note": "A film that we count as having left this phase is 0.28 J/m² lower in r²SCAN+rVV10. Any faces with which it leaves its phase are passed over, so its faces needn't be those that it has at other thicknesses. The bare film that its change counts from is only metastable, 0.54 J/m² over one that has left the phase, in r²SCAN+rVV10.", "r²SCAN+rVV10": -1.774, "r²SCAN": -1.542, "PBEsol": -1.525, "LDA": -1.994, "one-shot HSE06": -1.393, "HSE06": -1.397}], "agreement": {"margin": 0.03, "all methods": {"on_each_member's_sign": {"agree": 8, "disagree": 0}, "on_each_pair's_order": {"agree": 23, "disagree": 0, "too_close_to_tell": 5}}, "r²SCAN against r²SCAN+rVV10": {"on_each_member's_sign": {"agree": 8, "disagree": 0}, "on_each_pair's_order": {"agree": 24, "disagree": 0, "too_close_to_tell": 4}, "mean_difference": 0.222, "mean_absolute_difference_as_percent_of_the_mean_size": 12.9, "mean_absolute_difference_in_changes_between_members_as_percent_of_their_mean_size": 4.3}, "PBEsol against r²SCAN+rVV10": {"on_each_member's_sign": {"agree": 8, "disagree": 0}, "on_each_pair's_order": {"agree": 24, "disagree": 0, "too_close_to_tell": 4}, "mean_difference": 0.263, "mean_absolute_difference_as_percent_of_the_mean_size": 15.2, "mean_absolute_difference_in_changes_between_members_as_percent_of_their_mean_size": 22.7}, "LDA against r²SCAN+rVV10": {"on_each_member's_sign": {"agree": 8, "disagree": 0}, "on_each_pair's_order": {"agree": 23, "disagree": 0, "too_close_to_tell": 5}, "mean_difference": -0.178, "mean_absolute_difference_as_percent_of_the_mean_size": 10.3, "mean_absolute_difference_in_changes_between_members_as_percent_of_their_mean_size": 33.1}, "one-shot HSE06 against r²SCAN+rVV10": {"on_each_member's_sign": {"agree": 8, "disagree": 0}, "on_each_pair's_order": {"agree": 24, "disagree": 0, "too_close_to_tell": 4}, "mean_difference": 0.38, "mean_absolute_difference_as_percent_of_the_mean_size": 22.0, "mean_absolute_difference_in_changes_between_members_as_percent_of_their_mean_size": 8.3}, "HSE06 against r²SCAN+rVV10": {"on_each_member's_sign": {"agree": 8, "disagree": 0}, "on_each_pair's_order": {"agree": 24, "disagree": 0, "too_close_to_tell": 4}, "mean_difference": 0.377, "mean_absolute_difference_as_percent_of_the_mean_size": 21.8, "mean_absolute_difference_in_changes_between_members_as_percent_of_their_mean_size": 8.7}}}, {"quantity": "the mean surface stress, in N/m", "methods_and_checks": ["Single points, in VASP unless another code is named, on r²SCAN+rVV10 structures that the learned potential PET-MAD searched, at 0 K with static nuclei. One-shot HSE06 is HSE06's energy and levels on r²SCAN+rVV10's orbitals, without self-consistency. It hasn't been checked against measurements. A search with twice the effort, from another seed, found a lower form, by over 0.02 J/m², in 3 of 34 films with an ending or moved ions that keep their phase. The largest gain was 0.09 J/m², or 8% of their mean surface energy. The records give the forms so found, but a film with no such start may have missed as much."], "members": [{"member": "antipolar orthorhombic (Pbca), (100)", "note": "The bare film that its change counts from is only metastable, 0.33 J/m² over one that has left the phase, in r²SCAN+rVV10.", "r²SCAN+rVV10": -1.98}, {"member": "monoclinic (P2₁/c), (001)", "r²SCAN+rVV10": -2.6}, {"member": "monoclinic (P2₁/c), (010)", "r²SCAN+rVV10": -2.7}, {"member": "monoclinic (P2₁/c), (100)", "r²SCAN+rVV10": -0.86}, {"member": "polar orthorhombic (Pca2₁), (001)", "note": "It has left its phase, as it was cut, and its middle fits the polar orthorhombic (Pca2₁) crystal."}, {"member": "polar orthorhombic (Pca2₁), (010)", "note": "The bare film that its change counts from is only metastable, 0.37 J/m² over one that has left the phase, in r²SCAN+rVV10.", "r²SCAN+rVV10": -1.69}, {"member": "polar orthorhombic (Pca2₁), (100)", "note": "The bare film that its change counts from is only metastable, 0.03 J/m² over one that has left the phase, in r²SCAN+rVV10.", "r²SCAN+rVV10": -4.6}, {"member": "tetragonal (P4₂/nmc), (001)", "note": "A film that we count as having left this phase is 0.02 J/m² lower in r²SCAN+rVV10. The bare film that its change counts from is only metastable, 0.03 J/m² over one that has left the phase, in r²SCAN+rVV10.", "r²SCAN+rVV10": -4.09}, {"member": "tetragonal (P4₂/nmc), (110)", "note": "A film that we count as having left this phase is 0.28 J/m² lower in r²SCAN+rVV10. Any faces with which it leaves its phase are passed over, so its faces needn't be those that it has at other thicknesses. The bare film that its change counts from is only metastable, 0.54 J/m² over one that has left the phase, in r²SCAN+rVV10.", "r²SCAN+rVV10": -0.99}]}, {"quantity": "the polar shift in the film's middle, as a percentage of the crystal's", "methods_and_checks": ["Single points, in VASP unless another code is named, on r²SCAN+rVV10 structures that the learned potential PET-MAD searched, at 0 K with static nuclei. One-shot HSE06 is HSE06's energy and levels on r²SCAN+rVV10's orbitals, without self-consistency. It hasn't been checked against measurements. A search with twice the effort, from another seed, found a lower form, by over 0.02 J/m², in 3 of 34 films with an ending or moved ions that keep their phase. The largest gain was 0.09 J/m², or 8% of their mean surface energy. The records give the forms so found, but a film with no such start may have missed as much. With hydrogen on the faces, the levels depend on which of several nearly tied arrangements is lowest. In 33 of our first 94 watered films with several forms, those within 0.1 eV of each other differed by over 0.5 eV in the vacuum's step, and by up to 1.9 eV, or 30% of an ionisation energy."], "members": [{"member": "polar orthorhombic (Pca2₁), (001)", "note": "It has left its phase, as it was cut, and its middle fits the polar orthorhombic (Pca2₁) crystal."}, {"member": "polar orthorhombic (Pca2₁), (010)", "note": "The bare film that its change counts from is only metastable, 0.37 J/m² over one that has left the phase, in r²SCAN+rVV10.", "r²SCAN+rVV10": 106.0}, {"member": "polar orthorhombic (Pca2₁), (100)", "note": "The bare film that its change counts from is only metastable, 0.03 J/m² over one that has left the phase, in r²SCAN+rVV10.", "r²SCAN+rVV10": 94.0}]}]}